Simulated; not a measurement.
{"formula": "ZrIrSi", "space_group": "Pnma", "property": "surface energy and work function", "of": {"face": "(0 0 1)", "termination": "Ir, with Si at 0.38 Å beneath it as cut"}, "method": {"name": "r²SCAN on a slab", "program": "dft", "known_error": "In our r²SCAN tests, work functions were 0.2 eV too low on average and up to 0.7 (37 faces of 16 crystals), and five elements' mean surface energies within 21% of measurement; compounds' are untested."}, "notes": ["The surface stress is rough: in our test on one face of a metal, it went from 0.8 to 1.9 N/m with the mesh and the thickness.", "The slab is bare and stoichiometric. A learned potential (PET-OMat) chose its cut and starting positions, from which r²SCAN relaxed it. A reconstruction may have been missed, and no other thickness was tried.", "The values leave out spin–orbit coupling."], "values": {"surface_energy_J_per_m2": 2.46, "work_function_eV": 4.31, "tensile_surface_stress_averaged_over_directions_N_per_m": 1.7, "outer_atoms_move_out_from_slab_middle_A": {"Ir": -0.32}}, "structure": {"cell": {"a": 6.565, "b": 3.964, "c": 7.395}, "sites": [["Zr", "4c", 0.0169, 0.25, 0.1825], ["Ir", "4c", 0.1511, 0.25, 0.566], ["Si", "4c", 0.2795, 0.25, 0.8826]], "relaxed_in": "r²SCAN", "starting_structure": "a calculated one from the Materials Project", "slab": {"atoms": 24, "thickness_A": 14.8, "surface_cell": {"a": 3.96, "b": 6.57, "gamma": 90.0}}}, "ground_state": {"method": "r²SCAN", "program": "dft", "energy_above_hull_meV_per_atom": 0, "magnetic_order": "none"}, "notes_on_the_results": {"notes": ["The cut breaks 15.4 Ir–Si (2.44 Å), 15.4 Zr–Ir (2.97 to 3.02 Å), 7.7 Ir–Ir (2.97 Å), 7.7 Zr–Si (2.81 Å) and 7.7 Zr–Zr (3.36 Å) bonds per nm², for the two new faces together.", "Another cut of this face gives 2.6 J/m²."]}, "run_times": {"this_property": ["The learned potential PET-OMat, first guess at the structure, which DFT may not use (12 atoms): 7 s on 4 vCPUs (AMD EPYC).", "The learned potential PET-OMat, screening and relaxations of candidate slabs, 3 runs (at most 112 atoms): from 32 s (1 face) to 2.0 min (13 faces) on 16 vCPUs (Intel Xeon), summing to 3.5 min.", "r²SCAN relaxation in a fixed cell, 4 runs (cell with vacuum): from 36 s (24 atoms, 50 k-points, 7 steps) to 66 s (24 atoms, 60 k-points, 6 steps) on 16 vCPUs (AMD EPYC), summing to 3.2 min.", "r²SCAN single point, 7 runs: from 16 s (12 atoms, 1,134 k-points) to 53 s (36 atoms, 84 k-points, cell with vacuum) on 16 vCPUs (AMD EPYC), summing to 4.0 min.", "Together these used 2.9 vCPU-hours.", "These runs were for 4 cuts of its faces together."]}}